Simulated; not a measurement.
{"formula": "SrTiO3", "space_group": "Pm-3m", "property": "a dopant's or impurity's charge states, levels and formation energy", "of": {"defect": "Zn on Ti's site"}, "series": ["Guests on Ti's site in SrTiO3 (Pm-3m)", "Zn on Ti's site in different crystals"], "results": {"r²SCAN": {"method": {"name": "r²SCAN supercell at one k-point, searched from several starting structures in PBEsol, with more supplied afterwards, corrected for its size, and set against HSE06's band edges, with the energies of the states that are stable or nearly so from a larger supercell of 130 atoms", "program": "VASP 6.6.1 for the supercells and the alignment of the band edges, and our DFT code for the host's permittivities, gap in HSE06 and competing phases, with our own scripts for the search, the relaxations and the size correction", "known_error": "As it's run here, against 16 measured levels of s and p elements on a site (12 in Si or Ge), this method was 0.09 eV off on average, or 7% of the gap (34% at worst), where guessing mid-gap is 31% off. That passed our mark. It gave no value for 2 more. The tests of the method as it's run here weren't blind: the calculation, and our rules for which values count, were refined after results on those cases had been seen, though nothing was fitted to them. Formation energies were checked only for 8 interstitial 3d metals in Si, and were 0.43 eV (16%) from measured ones on average, and mostly too low.", "formation_energies": "They are VASP's, all raised by 0.04 eV, which is our DFT code's difference from it on single points at a charge of −2, each with its own elements. That is because VASP's PAW files here are lighter."}, "values": {"host_band_gap_in_HSE06_eV": 3.33, "stable_charges": [2, -2], "further_charges_may_be_stable": true, "transition_levels": [{"charges": "+2/-2", "above_valence_band_eV": 0.59, "below_conduction_band_eV": 2.74}], "formation_energy_with_fermi_level_at_valence_band_top_eV": {"+2": 1.38, "0": 2.57, "-2": 3.73}, "formation_energy_with_fermi_level_in_mid_gap_eV": 0.4, "growth_for_these_energies": {"favours_the_defect": "most", "chemical_potentials_from_elements_at_0_K_eV": {"Zn": -2.18, "Ti": -8.87}, "in_equilibrium_with": ["O₂ gas at 1000 K and 1 bar", "solid ZnO from the Materials Project", "solid Sr₄Ti₃O₁₀ from the Materials Project"]}}, "bader_charges": {"method": "Bader's partition of r²SCAN's density in our DFT code, on VASP's structures and spins, in units of e. They are usually much smaller than formal charges.", "by_the_cell's_charge": {"+2": {"guest": 1.33, "atom_that_it_replaces": 2.34, "nearest_neighbours": [{"element": "O", "count": 4, "mean_charge": -1.3, "in_the_perfect_crystal": -1.32}]}, "−2": {"guest": 1.39, "atom_that_it_replaces": 2.34, "nearest_neighbours": [{"element": "O", "count": 6, "mean_charge": -1.31, "in_the_perfect_crystal": -1.32}]}}}, "second_code": {"method": "Our DFT code repeated the stable states in r²SCAN as single points on VASP's structures and spins, with its own PAW files and its own energies of the elements. It then searched each for a lower electronic state, with the spin free and the atoms held. The structures, the band edges, any change in a larger supercell and any hydrogen-like estimate are taken from the first calculation, so those aren't checked.", "formation_energy_from_the_elements_in_mid_gap": {"VASP_eV": 7.05, "dft_eV": 7.09, "difference_as_percent": 0.6}, "search_by_charge": {"+2": "It found no state more than 0.05 eV lower.", "−2": "It found no state more than 0.05 eV lower."}}}, "HSE06": {"method": {"name": "HSE06 supercell at one k-point, with the atoms relaxed from where r²SCAN left them after a search in PBEsol, and also from where the other hybrid did, and from the structures that were supplied afterwards, and corrected for its size, with r²SCAN's changes of energy in a larger supercell of 130 atoms", "program": "Our DFT code, after the semilocal runs in VASP 6.6.1, with our own scripts for the search, the relaxations and the size correction", "known_error": "As it's run here, against 18 measured levels of s and p elements on a site (13 in Si or Ge), this method was 0.08 eV off on average, or 9% of the gap (36% at worst), and mostly too high, where guessing mid-gap is 32% off. That passed our mark. The tests of the method as it's run here weren't blind: the calculation, and our rules for which values count, were refined after results on those cases had been seen, though nothing was fitted to them."}, "values": {"host_band_gap_eV": 3.33, "stable_charges": [2, 0, -2], "transition_levels": [{"charges": "+2/0", "above_valence_band_eV": 0.7, "below_conduction_band_eV": 2.63}, {"charges": "0/-2", "above_valence_band_eV": 0.72, "below_conduction_band_eV": 2.61}], "further_charges_may_be_stable": true}}, "DD-RSH-CAM": {"method": {"name": "DD-RSH-CAM supercell at one k-point, with the atoms relaxed from where r²SCAN left them after a search in PBEsol, and from the structures that were supplied afterwards, and corrected for its size, with r²SCAN's changes of energy in a larger supercell of 130 atoms", "program": "Our DFT code, after the semilocal runs in VASP 6.6.1, with our own scripts for the search, the relaxations and the size correction", "known_error": "As it's run here, against 16 measured levels of s and p elements on a site (13 in Si or Ge), this method was 0.10 eV off on average, or 10% of the gap (42% at worst), and mostly too high, where guessing mid-gap is 31% off. That passed our mark. It gave no value for 2 more. The tests of the method as it's run here weren't blind: the calculation, and our rules for which values count, were refined after results on those cases had been seen, though nothing was fitted to them."}, "values": {"host_band_gap_eV": 4.27, "stable_charges": [2, 0, -2], "transition_levels": [{"charges": "+2/0", "above_valence_band_eV": 1.24, "below_conduction_band_eV": 3.03}, {"charges": "0/-2", "above_valence_band_eV": 1.24, "below_conduction_band_eV": 3.03}], "further_charges_may_be_stable": true}}}, "agreement": "The functionals r²SCAN, HSE06 and DD-RSH-CAM agree that this defect can turn positive (a donor level) or negative (an acceptor level), but not on its charges: in r²SCAN it is stable at a charge of +2 and −2; in HSE06 and DD-RSH-CAM at +2, 0 and −2. A level counts here however deep it is, and needn't dope the crystal. Further charges may be stable in each. Of the levels that can be compared, (+2/0) differs most: HSE06 and DD-RSH-CAM put it 21% and 29% of the way up their gaps, and differ by 8% of the gap. These results aren't independent: they share the structures that were supplied, the hybrids otherwise start from r²SCAN's structures and spins, or from each other's, and try no other charge, and r²SCAN takes HSE06's band edges.", "formation_energy_from_the_elements_in_mid_gap": {"about": "The guest comes from its element at 0 K, and any atom that it replaces returns to its own, so no compound limits their chemical potentials. The Fermi level is in the middle of HSE06's gap, and each method has its own lowest charge there. The elements have r²SCAN's structures and magnetic orders in each method, but for weak moments and moves worth under 0.05 eV, and any change that r²SCAN found in a larger supercell is added in each, unless the notes on HSE06 say otherwise. Unless it's noted otherwise, the r²SCAN and rev-vdW-DF2 values are VASP's, shifted by our DFT code's difference from it on single points in r²SCAN. The HSE06 value comes from the same code and supercells as its levels, with no dispersion forces. The rev-vdW-DF2 value comes from single points in VASP on r²SCAN's structures and spins, at each charge within 0.5 eV of the lowest in r²SCAN. HSE06's and rev-vdW-DF2's formation energies haven't been checked against measurements. HSE06's value rests on elemental Ti, and a hybrid is poorly suited to a metal with partly filled d bands.", "r²SCAN": {"program": "VASP, shifted towards our DFT code", "charge": -2, "energy_eV": 7.09}, "HSE06": {"program": "our DFT code", "charge": -2, "energy_eV": 7.09, "by_charge_with_fermi_level_at_valence_band_top_eV": {"+2": 7.58, "0": 8.98, "−2": 10.42}}, "rev-vdW-DF2": {"program": "VASP, shifted towards our DFT code", "charge": -2, "energy_eV": 6.81}, "agreement": {"on_the_sign": "they agree", "spread_eV": 0.28, "spread_as_percent_of_the_mean_size": 4}}, "explaining_quantities": {"about": "These are for the first supercell, and the charges that came out stable, except those whose energy is only an estimate. Each functional relaxes from the last one's structure, and stops once it's predicted to gain under 8 meV more (16 in r²SCAN, after its first step), so distances may be a few hundredths of an Å off its own minimum, or still the last one's. One k-point can split bonds that should be equal, by as much as 6% for a soft centre in a narrow gap, and so a splitting of that size doesn't show a real distortion. A guest's move off its site may be false too. Orbitals are Kohn–Sham ones at the supercell's one k-point, which misses the band edges, and count from that functional's own valence-band top with no correction for the cell's charge, so they aren't transition levels. The nearest atoms needn't all be bonded.", "host_band_edges_on_r²SCAN's_structure_with_the_mean_potentials_aligned": {"r²SCAN": {"valence_band_top_eV": 0.0, "conduction_band_bottom_eV": 2.24}, "HSE06": {"valence_band_top_eV": -0.7, "conduction_band_bottom_eV": 2.63}}, "r²SCAN": {"moments_and_shares": "within VASP's atomic spheres", "nearest_atoms_of_the_replaced_atom_Å": {"O": [1.95, 1.95, 1.95, 1.95, 1.95, 1.95]}, "by_charge": {"+2": {"nearest_atoms_Å": {"O": [1.94, 1.95, 1.95, 1.99, 2.7, 2.9]}, "guest_off_its_site_Å": 0.13, "largest_move_of_a_host_atom_Å": 1.29, "the_cell's_moment_μB": 0, "highest_filled_orbital": {"eV": -0.26, "percent_on_the_guest": 0}, "lowest_empty_orbital": {"eV": 2.71, "percent_on_the_guest": 0}}, "-2": {"nearest_atoms_Å": {"O": [2.04, 2.04, 2.05, 2.06, 2.06, 2.07]}, "guest_off_its_site_Å": 0.01, "largest_move_of_a_host_atom_Å": 0.26, "the_cell's_moment_μB": 0, "highest_filled_orbital": {"eV": -0.26, "percent_on_the_guest": 21}, "lowest_empty_orbital": {"eV": 2.78, "percent_on_the_guest": 0}}}}, "HSE06": {"moments_and_shares": "Hirshfeld's and Voronoi's, in our DFT code", "nearest_atoms_of_the_replaced_atom_Å": {"O": [1.95, 1.95, 1.95, 1.95, 1.95, 1.95]}, "by_charge": {"+2": {"nearest_atoms_Å": {"O": [1.95, 1.97, 1.97, 1.97, 2.8, 3.01]}, "guest_off_its_site_Å": 0.17, "largest_move_of_a_host_atom_Å": 1.35, "the_cell's_moment_μB": 0, "highest_filled_orbital": {"eV": -0.33, "percent_on_the_guest": 0}, "lowest_empty_orbital": {"eV": 3.92, "percent_on_the_guest": 0}}, "0": {"nearest_atoms_Å": {"O": [1.98, 2.02, 2.03, 2.03, 2.05, 2.91]}, "guest_off_its_site_Å": 0.1, "largest_move_of_a_host_atom_Å": 1.27, "the_cell's_moment_μB": 0, "highest_filled_orbital": {"eV": -0.31, "percent_on_the_guest": 0}, "lowest_empty_orbital": {"eV": 3.95, "percent_on_the_guest": 0}}, "-2": {"nearest_atoms_Å": {"O": [2.05, 2.05, 2.06, 2.06, 2.07, 2.07]}, "guest_off_its_site_Å": 0.0, "largest_move_of_a_host_atom_Å": 0.24, "the_cell's_moment_μB": 0, "highest_filled_orbital": {"eV": -0.38, "percent_on_the_guest": 0}, "lowest_empty_orbital": {"eV": 3.94, "percent_on_the_guest": 0}}}}, "DD-RSH-CAM": {"moments_and_shares": "Hirshfeld's and Voronoi's, in our DFT code", "nearest_atoms_of_the_replaced_atom_Å": {"O": [1.95, 1.95, 1.95, 1.95, 1.95, 1.95]}, "by_charge": {"+2": {"nearest_atoms_Å": {"O": [1.94, 1.96, 1.99, 1.99, 2.88, 3.05]}, "guest_off_its_site_Å": 0.22, "largest_move_of_a_host_atom_Å": 1.35, "the_cell's_moment_μB": 0, "highest_filled_orbital": {"eV": -0.33, "percent_on_the_guest": 0}, "lowest_empty_orbital": {"eV": 4.87, "percent_on_the_guest": 0}}, "0": {"nearest_atoms_Å": {"O": [1.98, 2.03, 2.04, 2.04, 2.06, 2.95]}, "guest_off_its_site_Å": 0.13, "largest_move_of_a_host_atom_Å": 1.28, "the_cell's_moment_μB": 0, "highest_filled_orbital": {"eV": -0.31, "percent_on_the_guest": 0}, "lowest_empty_orbital": {"eV": 4.9, "percent_on_the_guest": 0}}, "-2": {"nearest_atoms_Å": {"O": [2.06, 2.06, 2.07, 2.07, 2.08, 2.08]}, "guest_off_its_site_Å": 0.0, "largest_move_of_a_host_atom_Å": 0.23, "the_cell's_moment_μB": 0, "highest_filled_orbital": {"eV": -0.38, "percent_on_the_guest": 0}, "lowest_empty_orbital": {"eV": 4.89, "percent_on_the_guest": 0}}}}}, "structure": {"host": {"relaxed_in": "r²SCAN", "relaxed_by": "our DFT code", "cell": {"a": 3.907}, "sites": [["Sr", "1a", 0, 0, 0], ["Ti", "1b", 0.5, 0.5, 0.5], ["O", "3c", 0, 0.5, 0.5]], "starting_structure": "a measured one from the Crystallography Open Database"}, "defect_in_r²SCAN": {"supercell_vectors_Å": [[3.907, 7.813, 3.907], [3.907, 3.907, -7.813], [-3.907, 7.813, -3.907]], "the_16_nearest_atoms_from_the_guest_by_charge_Å": {"+2": [["O", -0.03, -1.92, -0.27], ["O", -0.28, -0.02, 1.93], ["O", -0.3, 1.91, -0.25], ["O", 1.99, 0.09, -0.08], ["O", -1.1, 0.04, -2.46], ["O", -2.67, -1.11, -0.16], ["Sr", 1.88, -1.94, 1.8], ["Sr", 1.91, 1.93, 1.82], ["Sr", 1.9, -1.96, -1.96], ["Sr", -2.03, 1.99, 1.89], ["Sr", 1.9, 1.98, -2.03], ["Sr", -1.98, -1.99, 1.95], ["Sr", -2.05, -2.19, -2.21], ["Sr", -2.13, 2.19, -2.14], ["Ti", -0.15, -0.02, 3.78], ["Ti", -0.12, 3.82, -0.17]], "-2": [["O", -0.03, -0.16, 2.03], ["O", -2.04, -0.18, -0.02], ["O", 0.04, 0.17, -2.04], ["O", 2.05, 0.2, 0.01], ["O", 0.19, -2.05, -0.15], ["O", -0.18, 2.06, 0.15], ["Sr", 1.93, -1.93, 1.92], ["Sr", -1.92, 1.94, -1.92], ["Sr", -1.92, -1.95, 1.92], ["Sr", 1.93, 1.95, -1.92], ["Sr", -1.94, -1.94, -1.93], ["Sr", 1.94, 1.94, 1.93], ["Sr", 1.95, -1.92, -1.95], ["Sr", -1.94, 1.93, 1.96], ["Ti", -0.01, -0.01, 3.87], ["Ti", 0.01, 0.02, -3.87]]}}}, "notes": {"on all the methods": ["The perfect crystal gains by a distortion that a defect or a carrier set off in another calculation, so it is probably unstable at 0 K. These numbers count from the undistorted form, and a state whose cell has taken up that distortion comes out too low.", "Charges from +2 to −2 were calculated, in a supercell of 60 atoms whose images lie 9.6 Å apart. There, at one mean-value k-point, away from Γ, VASP relaxed 63 defect structures with PBEsol, and then, with r²SCAN, the best at each charge that the defect held. A relaxation stops, often at its first step in the second functional, once it is predicted to gain under 4 meV more in the first or 8 meV in the second (16 after its first step), and that gain is counted. One that runs out of steps may have up to 50 meV left. The size correction (after Kumagai and Oba) uses a static permittivity taken as over 200. In our DFT code's perturbation theory with r²SCAN a polar vibration is imaginary, at 91i cm⁻¹, so the crystal has no static permittivity of its own, and that vibration is taken as real and very soft. Of the structures in PBEsol, 36 began from random distortions, at charges of +1, 0 and −2, and 24 of these came to no usable end. Where PBEsol left other forms near the best there, the lowest few were relaxed in r²SCAN too. Last, at 0, seven in PBEsol began with two of the host's O atoms joined, which led to a lower state at a charge of 0. That stage, with its finds carried to nearby charges, lowered the first supercell's own state by 0.68 eV at 0 and 0.14 eV at −2. Since the first supercell's size can decide between close structures, one more of them, at a charge of −2, was relaxed in r²SCAN in a larger one too. No clearly lower state came of that. After all that, three more structures were supplied, since other runs of ours suggested a lower state or a further stable charge. At +2 and +1 there were two from a separate search of ours for the same defect, in r²SCAN and HSE06, whose moves of the atoms were copied from a wider supercell. At +1 there was one that we had relaxed from the structure that was supplied at the next charge. Each was relaxed in r²SCAN in the first supercell and, if it was sound there, in the larger one, which decides. That lowered r²SCAN's own state by 1.88 eV at +2. ", "Only the nearest neighbours are listed, so longer bonds may be left out.", "Every value leaves out spin–orbit coupling, which in r²SCAN narrows the host's gap by 0.02 eV (1%).", "The host was relaxed with its symmetry kept. On a coarser k-mesh that both codes took, VASP's gap with the supercell's PAW files differs from our DFT code's in HSE06 by −0.077 eV (−2.3%), and in DD-RSH-CAM by −0.089 eV (−2.1%). The conduction-band bottom is set by our DFT code's gap, so depths below it from VASP's cells would change by as much against VASP's own.", "DD-RSH-CAM's share of exact exchange comes from the electronic permittivity in r²SCAN, and wasn't made self-consistent. Fitted to the screening in the random-phase approximation on r²SCAN's bands, its inverse range is 1.43 Å⁻¹.", "The search can still miss a lower structure. In 91 settled defects of a random sample, twelve further random starting structures at each charge that they held lowered the least energy at some Fermi level by over 0.1 eV in 11, in r²SCAN's first supercell. The median of those falls was 0.4 eV (17% of the gap), and the largest 1.9 eV. Counting unstable charges too, 27 of 424 states fell by over 0.1 eV. This record's values include no such further random structures.", "At a charge of −2, the search's last stage replaced its earlier state, for a gain of under 0.5 eV. That earlier state could still be the lower in a larger supercell or a hybrid.", "To scale any error here, 0.1 eV is 3% of this crystal's gap in HSE06. The tests and other runs of ours that the methods' notes cite mostly used earlier builds of the programs."], "on r²SCAN": ["Aligned by the mean electrostatic potential, HSE06's valence-band top lies 0.70 eV below r²SCAN's, and its conduction-band bottom 0.39 eV above r²SCAN's, whose gap is 2.24 eV with the supercell's settings. Unless it is said below, a deep level stays put while those edges move, so its depth changes by that edge's shift.", "With r²SCAN, VASP also relaxed the states that are stable or nearly so in a larger supercell, of 130 atoms whose images lie 12.4 Å apart, and corrected them likewise. That changed their energies by −0.29 eV at +2, −0.15 eV at 0, −0.09 eV at −1, −0.09 eV at −1 with the hole trapped and +0.01 eV at −2. The results include those changes, while the structures and the relaxation that follows a capture are the first cell's. Any other charge takes the change of the nearest one that was repeated without a trapped carrier. Counting from the valence-band top, the first cell alone gave (+2/−2) unsettled at 0.51 eV.", "The level (+2/−2) is where those two charges cross, but the charge +1 may be stable between them, since its electron might trap itself in so polar a crystal, and no distortion that would trap it was calculated. Whatever that state's energy, the charges +2 and 0 cross 0.59 eV above the valence-band top and 2.74 eV below the conduction-band bottom. The charge of −2 may not be stable at all, since the state at a charge of +1 may lie lower.", "At a charge of −2, it has 6 O at 2.04 to 2.07 Å, where Ti had 6 O at 1.95 Å. At a charge of +2, it has 4 O at 1.94 to 1.99 Å, where Ti had 6 O at 1.95 Å (of which 2 O are now 2.70 to 2.90 Å away), and 2 O atoms have moved 1.1 to 1.3 Å off their sites, and two O have formed a bond of 1.50 Å.", "At a charge of 0 it or the atoms near it can rearrange, but the best such structure that was found misses being stable by 0.01 eV where it comes nearest: it has 5 O at 1.99 to 2.04 Å, where Ti had 6 O at 1.95 Å (of which 1 O is now 2.81 Å away), and one O atom has moved 1.2 Å away from the defect's site, and two O have formed a bond of 1.52 Å.", "The following capture's numbers are only for information, and aren't settled, since one of its two states is never stable. At a charge of −1 the defect can capture an electron from the conduction-band bottom, which frees 2.87 eV. The atoms then move, by 1.5 amu^½ Å in mass-weighted distance, and give 0.78 eV to phonons, so the emission peaks at 2.09 eV. Of that relaxation, 0.37 eV is the correction for the cell's size, mostly for the ions' polarisation beyond it. The motion and its forces are only those within the cell. By the forces that set off that motion, the phonons' mean energy is 82 meV, and so the Huang–Rhys factor is 9.5. That makes the band 0.59 eV wide at half its height in the cold, and 0.62 eV at 300 K. The two states' parabolas cross 1.4 eV up, which is the classical barrier to capture without light. Any error in HSE06's gap passes into these energies. This capture is at the level (−1/−2), 0.46 eV above the valence-band top and 2.87 eV below the conduction-band bottom. That isn't among the levels above, since the state at a charge of −1 misses being stable by 0.13 eV where it comes nearest. In that state the hole traps itself. 32% of its orbital is on one Zn, with 43% in all on four O nearby. The Zn's 6 bonds to O, of 2.04 to 2.07 Å, change by between −0.09 and +0.01 Å.", "These further numbers aren't settled. A state at a charge of +1 isn't counted, since this method can't put a further, loosely held hole on the same footing as the trapped first one. If it is counted, then by r²SCAN's own states, at +2, +1, 0, −1 and −2, without the trapped one, the metastable (+2/+1) lies 0.88 eV above the valence-band top.", "With the Fermi level at the valence-band top, the formation energy is 3.27 eV at a charge of −1. By these runs that charge is never stable.", "O₂ is taken as no richer than at 1000 K and 1 bar, and all else is at 0 K. With the Fermi level less than 1.47 eV below the conduction-band bottom its energy is below zero, so it would form until it had pushed the Fermi level back.", "In such a compound of Ti, HSE06's gap may be too wide as well as too narrow, and the levels' depths err with it. The edges' error also passes into the formation energies of charged states, and of those with a shallow or localised carrier.", "At a charge of +2, some of the holes are in a bond between the host's own O atoms. In r²SCAN the lowest such bond that we found in the perfect crystal, calculated likewise, has its own level (+2/0) 0.34 eV above the valence-band top. To move two of the defect's holes into one far away would cost 0.51 eV at +2. The perfect crystal wasn't tried with several such bonds, which may attract each other, so a level at which a second one forms may still be the host's.", "The chemical potentials rest on energies at 0 K in r²SCAN, by our DFT code, of the elements, the host and any competing phases, each relaxed within its symmetry and searched for lower magnetic states in small cells. Those phases were picked from lists of known and predicted crystals by earlier calculations and learned potentials' estimates, so one may have been missed. Unmeasured cells that seem to be only the host with a little of the guest weren't counted.", "Between the charges +2 and −2 this Zn's Bader charge changes by only 0.06 e, so the carriers that make that difference probably lie mostly on the host's atoms.", "This Zn has no valence electron left to give once the defect's charge is −2, so at +2 the further holes are on the host's atoms."], "on HSE06": ["Our DFT code then relaxed the perfect cell and ten of the defect's structures in HSE06, on the same lattice. The perfect cell's atoms hardly moved. The valence-band top is the perfect cell's highest level, moved by HSE06's step from its k-point to the true top, and the gap of 3.3 eV is HSE06's by our DFT code.", "At each structure's end our DFT code searched for a lower electronic state, with the net spin free. The atoms were held in that search, so it can miss a state that is lower only once they have moved. For the states that count it found none more than 0.03 eV lower.", "At a charge of −1 the defect was also relaxed from the structure and spin that it has in DD-RSH-CAM, which gave the state that counts, whose gain on relaxing is from there. Last, this hybrid relaxed the defect straight from each supplied structure. At +2 and +1 that gave the state that counts, whose gain on relaxing is from there.", "With r²SCAN, VASP also relaxed the states that are stable or nearly so in a larger supercell, of 130 atoms whose images lie 12.4 Å apart, and corrected them likewise. That changed their energies by −0.29 eV at +2, −0.15 eV at 0, −0.09 eV at −1 and +0.01 eV at −2. HSE06 wasn't run in that cell, and its energies at those charges are given the same changes. Any other charge takes the change of the nearest one that was repeated without a trapped carrier. Where its own hole is spread and not trapped, that state takes the change of the one without it. But the hybrid's state takes −0.21 eV at +1 instead, which is r²SCAN's change for another of its structures or spins.", "As the Fermi level rises through the gap, the defect's charge goes from +2 to 0, then −2. (+2/0) lies 0.70 eV above the valence-band top and 2.63 eV below the conduction-band bottom. It takes more than one electron at once (negative U), and there the charge +1 lies 0.42 eV higher. (0/−2) lies 0.72 eV above the valence-band top and 2.61 eV below the conduction-band bottom. It takes more than one electron at once (negative U), and there the charge −1 lies 0.44 eV higher.", "Counting from the valence-band top, the study from r²SCAN's energies, in the same gap, has (+2/−2) unsettled at 0.59 eV.", "At a charge of −2, it has 6 O at 2.06 Å, where Ti had 6 O at 1.95 Å. At a charge of 0, it has 5 O at 1.98 to 2.05 Å, where Ti had 6 O at 1.95 Å (of which 1 O is now 2.91 Å away), and one O atom has moved 1.3 Å away from the defect's site, and two O have formed a bond of 1.46 Å. At a charge of +2, it has 4 O at 1.95 to 1.97 Å, where Ti had 6 O at 1.95 Å (of which 2 O are now 2.80 to 3.01 Å away), and 2 O atoms have moved 1.1 to 1.3 Å off their sites, and two O have formed a bond of 1.45 Å.", "The defect's own relaxation in HSE06 gained 1.23 eV at +2, 0.38 eV at +1, 0.11 eV at 0, 0.08 eV at −1 and 0.06 eV at −2.", "The following capture's numbers are only for information, and aren't settled, since one of its two states isn't counted as stable. At a charge of 0 the defect can capture an electron from the conduction-band bottom, which frees 2.17 eV. Its luminescence isn't settled, since with the atoms held the charge of −1 didn't stay on the defect, so these numbers are only for information. The atoms then move, by 4.7 amu^½ Å in mass-weighted distance, and give 2.81 eV to phonons, which is more than that, so it gives off no light. Of that relaxation, 0.12 eV is the correction for the cell's size, mostly for the ions' polarisation beyond it. The motion and its forces are only those within the cell. By the forces that set off that motion, the phonons' mean energy is 10 meV, and so the Huang–Rhys factor is 270. The two states' parabolas cross 0.04 eV up, which is the classical barrier to capture without light. Any error in HSE06's gap passes into these energies. This capture is at the level (0/−1), 1.16 eV above the valence-band top and 2.17 eV below the conduction-band bottom. That isn't among the levels above, since the state at a charge of −1 misses being stable by 0.44 eV where it comes nearest. In that state, with one unpaired electron and 83% of the atoms' spin on two O, it has 6 O at 2.05 to 2.13 Å, where Ti had 6 O at 1.95 Å.", "In such a compound of Ti, HSE06's gap may be too wide as well as too narrow, and the levels' depths err with it.", "The search didn't go past a charge of +2, at which two O are bonded to each other. Such a state can often take a further hole, so a higher charge may be stable.", "At a charge of +2, some of the holes are in a bond between the host's own O atoms. In HSE06 the lowest such bond that we found in the perfect crystal, calculated likewise, has its own level (+2/0) 0.53 eV above the valence-band top. To move two of the defect's holes into one far away would cost 0.34 eV at +2. The perfect crystal wasn't tried with several such bonds, which may attract each other, so a level at which a second one forms may still be the host's.", "This Zn has no valence electron left to give once the defect's charge is −2, so at 0 and +2 the further holes are on the host's atoms."], "on DD-RSH-CAM": ["Our DFT code then relaxed the perfect cell and nine of the defect's structures in DD-RSH-CAM, on the same lattice. The perfect cell's atoms hardly moved. The valence-band top is the perfect cell's highest level, moved by DD-RSH-CAM's step from its k-point to the true top, and the gap of 4.3 eV is DD-RSH-CAM's by our DFT code. DD-RSH-CAM's share of exact exchange falls from 100% at short range to 18% at long range, which is the inverse of the crystal's electronic permittivity, and is half way between at 0.3 Å. Where a band edge is made of d levels whose shell isn't full, DD-RSH-CAM's gap can be far too wide: by 1 to 3 eV in the monoxides from MnO to NiO (Liu et al., 2020, J. Phys.: Condens. Matter 32, 015502). In our tests it is 0.7 eV too wide in TiO₂, whose shell is empty, and in LiCoO₂, whose cobalt has no moment, it is 6.5 eV where HSE06 gives 4.2.", "At each structure's end our DFT code searched for a lower electronic state, with the net spin free. The atoms were held in that search, so it can miss a state that is lower only once they have moved. For the states that count it found none more than 0.03 eV lower.", "Last, this hybrid relaxed the defect straight from each supplied structure. At +2 and +1 that gave the state that counts, whose gain on relaxing is from there.", "With r²SCAN, VASP also relaxed the states that are stable or nearly so in a larger supercell, of 130 atoms whose images lie 12.4 Å apart, and corrected them likewise. That changed their energies by −0.29 eV at +2, −0.15 eV at 0, −0.09 eV at −1 and +0.01 eV at −2. DD-RSH-CAM wasn't run in that cell, and its energies at those charges are given the same changes. Any other charge takes the change of the nearest one that was repeated without a trapped carrier. Where its own hole is spread and not trapped, that state takes the change of the one without it. But the hybrid's state takes −0.21 eV at +1 instead, which is r²SCAN's change for another of its structures or spins.", "As the Fermi level rises through the gap, the defect's charge goes from +2 to 0, then −2. (+2/0) lies 1.24 eV above the valence-band top and 3.03 eV below the conduction-band bottom. It takes more than one electron at once (negative U), and there the charge +1 lies 0.33 eV higher. (0/−2) lies 1.24 eV above the valence-band top and 3.03 eV below the conduction-band bottom. It takes more than one electron at once (negative U), and there the charge −1 lies 0.37 eV higher.", "Counting from the valence-band top, the study from r²SCAN's energies, in HSE06's gap of 3.3 eV, has (+2/−2) unsettled at 0.59 eV.", "At a charge of −2, it has 6 O at 2.07 Å, where Ti had 6 O at 1.95 Å. At a charge of 0, it has 5 O at 1.98 to 2.06 Å, where Ti had 6 O at 1.95 Å (of which 1 O is now 2.95 Å away), and one O atom has moved 1.3 Å away from the defect's site, and two O have formed a bond of 1.45 Å. At a charge of +2, it has 4 O at 1.94 to 1.99 Å, where Ti had 6 O at 1.95 Å (of which 2 O are now 2.88 to 3.05 Å away), and 2 O atoms have moved 1.2 to 1.3 Å away from the defect's site, and two O have formed a bond of 1.44 Å.", "The defect's own relaxation in DD-RSH-CAM gained 1.40 eV at +2, 0.90 eV at +1, 0.22 eV at 0, 0.98 eV at −1 and 0.13 eV at −2.", "The following capture's numbers are only for information, and aren't settled, since one of its two states isn't counted as stable. At a charge of 0 the defect can capture an electron from the conduction-band bottom, which frees 2.66 eV. Its luminescence isn't settled, since with the atoms held the charge of −1 didn't stay on the defect, so these numbers are only for information. The atoms then move, by 5.2 amu^½ Å in mass-weighted distance, and give 3.02 eV to phonons, which is more than that, so it gives off no light. Of that relaxation, 0.09 eV is the correction for the cell's size, mostly for the ions' polarisation beyond it. The motion and its forces are only those within the cell. By the forces that set off that motion, the phonons' mean energy is 26 meV, and so the Huang–Rhys factor is 118. The two states' parabolas cross 0.01 eV up, which is the classical barrier to capture without light. Any error in DD-RSH-CAM's gap passes into these energies. This capture is at the level (0/−1), 1.61 eV above the valence-band top and 2.66 eV below the conduction-band bottom. That isn't among the levels above, since the state at a charge of −1 misses being stable by 0.37 eV where it comes nearest. In that state, with one unpaired electron and 72% of the atoms' spin on one O, it has 6 O at 2.00 to 2.14 Å, where Ti had 6 O at 1.95 Å.", "The search didn't go past a charge of +2, at which two O are bonded to each other. Such a state can often take a further hole, so a higher charge may be stable.", "At a charge of +2, some of the holes are in a bond between the host's own O atoms. In DD-RSH-CAM the lowest such bond that we found in the perfect crystal, calculated likewise, has its own level (+2/0) 1.04 eV above the valence-band top. To move two of the defect's holes into one far away would cost 0.39 eV at +2. The perfect crystal wasn't tried with several such bonds, which may attract each other, so a level at which a second one forms may still be the host's.", "This Zn has no valence electron left to give once the defect's charge is −2, so at 0 and +2 the further holes are on the host's atoms."]}, "run_times": ["HSE06 single point, with a search for lower states, in our DFT code, 2 runs (60 atoms): 207 to 655 s each on 8 vCPUs (AMD EPYC, Intel Xeon).", "HSE06 relaxation, with a search for lower states, in our DFT code, 9 runs (60 atoms): 83 to 1,599 s each on 8 vCPUs (AMD EPYC, Intel Xeon).", "HSE06 band edges of the host in our DFT code (5 atoms): 6 s on 16 vCPUs (AMD EPYC).", "DD-RSH-CAM single point, with a search for lower states, in our DFT code, 2 runs (60 atoms): 386 to 2,669 s each on 8 vCPUs (AMD EPYC, Intel Xeon).", "DD-RSH-CAM relaxation, with a search for lower states, in our DFT code, 9 runs (60 atoms): 120 to 5,819 s each on 8 vCPUs (AMD EPYC, Intel Xeon).", "DD-RSH-CAM band edges of the host in our DFT code (5 atoms): 7 s on 16 vCPUs (AMD EPYC).", "HSE06 relaxation, with a search for lower states, in our DFT code, 4 runs (60 atoms): 18 to 50 s each on one H100.", "DD-RSH-CAM relaxation, with a search for lower states, in our DFT code, 4 runs (60 atoms): 19 to 86 s each on one H100.", "HSE06 single point of a reference in our DFT code, 2 runs (2 atoms): 28 to 37 s each on 8 vCPUs (AMD EPYC).", "r²SCAN single point, with a search for lower states, in our DFT code, 3 runs (60 atoms): 43 to 75 s each on 8 vCPUs (AMD EPYC, AMD EPYC 9755, Intel Xeon).", "r²SCAN single point of a reference in our DFT code, 2 runs (2 atoms): 6 s each on 8 vCPUs (AMD EPYC)."]}